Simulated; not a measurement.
{"formula": "Cs3AlTe3", "space_group": "P2_1/c", "property": "surface energy and band edges", "of": {"face": "(1 0 -1)", "termination": "Te, with Te at 0.72 Å and Al at 1.26 Å beneath it as cut"}, "method": {"name": "r²SCAN+rVV10 on a slab", "program": "dft"}, "notes": ["The cut isn't flat, but goes round some atoms.", "The cut breaks 12.8 Cs–Te (3.67 to 4.25 Å) and 1.4 Al–Te (2.66 Å) bonds per nm², for the two new faces together.", "The slab is bare and stoichiometric. A learned potential (PET-OMat) chose its cut and starting positions, from which r²SCAN+rVV10 relaxed it, with its middle held.", "The values leave out spin–orbit coupling.", "The remaining notes are on the crystal's structure and ground state.", "The gap in r²SCAN+rVV10 is typically 20 to 30% too narrow, by our tests.", "With spin–orbit coupling a gap in r²SCAN+rVV10 is usually too narrow, so it needn't be nearer the real one than the gap without."], "caution": "Some of these results are doubtful; see the notes after them.", "structure": {"cell": {"a": 9.04, "b": 14.28, "c": 11.875, "beta": 125.96}, "sites": [["Cs", "4e", 0.1239, 0.1232, 0.4896], ["Cs", "4e", 0.1445, 0.0825, 0.8861], ["Cs", "4e", 0.3795, 0.6853, 0.5879], ["Al", "4e", 0.4304, 0.0602, 0.3401], ["Te", "4e", 0.1405, 0.1659, 0.1925], ["Te", "4e", 0.3595, 0.6099, 0.8887], ["Te", "4e", 0.3865, 0.5634, 0.2656]], "relaxed_in": "r²SCAN+rVV10", "starting_structure": "a measured one from the Crystallography Open Database", "slab": {"atoms": 56, "thickness_A": 17.7, "surface_cell": {"a": 9.83, "b": 14.28, "gamma": 90.0}}}, "values": {"surface_energy_J_per_m2": null, "ionisation_energy_eV": null, "electron_affinity_eV": null}, "ground_state": {"method": "r²SCAN+rVV10", "program": "dft", "energy_above_hull_meV_per_atom": 0, "magnetic_order": "none"}, "notes_on_the_results": {"notes": ["More than 3.5 Å below the face, neighbouring atoms move 0.5 Å against each other as the slab relaxes, so it may no longer be a piece of this crystal. So its figures are unreliable, and none is given as a value.", "The remaining notes are on the crystal's structure and ground state.", "The ground state's band edges weren't searched for again with spin–orbit coupling, so its gap with that may be too wide."], "on_the_method": {"known_error": "None applies, since it gives no value."}}, "run_times": {"this_property": ["The learned potential PET-OMat, first guess at the structure, which DFT may not use (28 atoms): 12 s on 4 vCPUs (Intel Xeon).", "The learned potential PET-OMat, screening and relaxations of candidate slabs, 3 runs (at most 128 atoms): from 76 s (1 face) to 7.5 min (15 faces) on 16 vCPUs (AMD EPYC), summing to 11 min.", "r²SCAN+rVV10 relaxation in a fixed cell, 9 runs (4 k-points, cell with vacuum): from 32 s (28 atoms, 5 steps) to 4.4 min (84 atoms, 5 steps) on 16 vCPUs (Intel Xeon), summing to 17 min.", "r²SCAN+rVV10 single point, 15 runs: from 15 s (28 atoms, 18 k-points) to 3.3 min (84 atoms, 6 k-points, cell with vacuum) on 16 vCPUs, summing to 15 min.", "r²SCAN+rVV10 single point with band energies, 6 runs: from 18 s (28 atoms, 8 k-points, bands at 1 k-point) to 6.9 min (84 atoms, 6 k-points, bands at 12 k-points, cell with vacuum) on 16 vCPUs, summing to 20 min.", "HSE06 single point with band energies (28 atoms, 4 k-points, bands at 4 k-points): 1.7 min on 32 vCPUs (Intel Xeon).", "HSE06 single point, 3 runs (cell with vacuum): from 1.7 min (28 atoms, 4 k-points) to 4.2 min (56 atoms, 2 k-points) on 16 vCPUs (Intel Xeon), summing to 9.4 min.", "Together these used 20 vCPU-hours.", "These runs were for 5 cuts of its faces together."]}}